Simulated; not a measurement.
{"formula": "CdZnSe2", "space_group": "Pmn2_1", "property": "point defect", "of": {"defect": "Se on Cd's site"}, "method": {"name": "r²SCAN+rVV10 supercell at one k-point, searched from several starting structures in PBEsol, corrected for its size, and set against HSE06's band edges", "program": "VASP 6.6.1, with our DFT code for the band edges and the permittivity, and pydefect 0.10.1 for the correction", "known_error": "This sort of defect wasn't checked systematically, but donors' levels deeper than 0.1 eV were 0.4 eV from measured ones on average, and anion vacancies' 0.6 eV; formation energies were 0.5 eV off for Schottky and Frenkel pairs, nearly all in halides, and a like calculation of neutral oxygen vacancies was 0.8 eV off."}, "notes": ["Charges from +4 to −2 were calculated, in a supercell of 48 atoms whose images lie 9.9 Å apart. There, at one mean-value k-point, away from Γ, VASP relaxed 29 defect structures with PBEsol, and then, with r²SCAN+rVV10, the best at each charge that the defect held. A relaxation stops, often at its first step in the second functional, once it is predicted to gain under 4 meV more in the first or 8 meV in the second, and that gain is counted. One that runs out of steps may have up to 50 meV left. The size correction (after Kumagai and Oba) uses a static permittivity of 9.4 to 9.8 by axis.", "The remaining notes are on the crystal's structure and ground state.", "The gap in r²SCAN+rVV10 is typically 20 to 30% too narrow, by our tests."], "caution": "Some of these results are doubtful; see the notes after them.", "values": {"host_band_gap_eV": 1.85, "stable_charges": [2, 1, 0, -2], "further_charges_may_be_stable": true, "transition_levels": [{"charges": "+2/+1", "above_valence_band_eV": 0.1, "below_conduction_band_eV": 1.75}, {"charges": "+1/0", "above_valence_band_eV": 0.35, "below_conduction_band_eV": 1.5}, {"charges": "0/-2", "above_valence_band_eV": 1.52, "below_conduction_band_eV": 0.32}], "formation_energy_with_fermi_level_at_valence_band_top_eV": {"+2": 0.88, "+1": 0.98, "0": 1.33, "-1": 2.92, "-2": 4.38}, "formation_energy_with_fermi_level_in_mid_gap_eV": 1.33, "growth_for_these_energies": {"favours_the_defect": "most", "chemical_potentials_from_elements_at_0_K_eV": {"Se": 0.0, "Cd": -1.45}, "in_equilibrium_with": ["the phases into which the crystal would decompose, in its place", "elemental Se", "solid CdSe from the Materials Project"]}, "opposite_growth": {"chemical_potentials_from_elements_at_0_K_eV": {"Se": -1.45, "Cd": 0.0}, "in_equilibrium_with": ["the phases into which the crystal would decompose, in its place", "elemental Cd", "solid CdSe from the Materials Project"], "adds_to_formation_energy_eV": 2.91}, "unpaired_electrons": {"+2": 0, "+1": 1, "0": 0, "-2": 0}, "capture_of_a_carrier": {"charge_before": -2, "captures": "hole", "zero_phonon_line_eV": 1.46, "relaxation_energy_eV": 0.48, "mean_phonon_energy_meV": 14, "huang_rhys_factor": 35.5, "classical_barrier_to_nonradiative_capture_eV": 0.49, "emission_peak_if_radiative_eV": 0.98, "emission_width_at_300_K_eV": 0.38}}, "structure": {"cell": {"a": 4.119, "b": 7.26, "c": 6.751}, "sites": [["Cd", "2a", 0, 0.0935, 0], ["Zn", "2a", 0, 0.4228, 0.4973], ["Se", "2a", 0, 0.1042, 0.6106], ["Se", "2a", 0, 0.4351, 0.1325]], "relaxed_in": "r²SCAN+rVV10", "starting_structure": "a calculated one from the Alexandria database"}, "ground_state": {"method": "r²SCAN+rVV10", "program": "our DFT code", "energy_above_hull_meV_per_atom": 17, "magnetic_order": "none"}, "notes_on_the_results": {"notes": ["Aligned by the mean electrostatic potential, HSE06's valence-band top lies 0.29 eV below r²SCAN+rVV10's, and its conduction-band bottom 0.25 eV above r²SCAN+rVV10's, whose gap is 1.31 eV with the supercell's settings. Unless it is said below, a deep level stays put while those edges move, so its depth changes by that edge's shift.", "The level (0/−2) takes more than one electron at once, but there the charge −1 lies 0.06 eV higher, so near that a negative U isn't shown.", "At a charge of +2, it has 4 Se at 2.50 to 2.77 Å, where Cd had 4 Se at 2.63 Å. At a charge of +1, with one unpaired electron and 64% of the atoms' spin on two Se, it has 3 Se at 2.51 to 2.58 Å, where Cd had 4 Se at 2.63 Å (of which 1 Se is now 3.17 Å away), and lies 0.6 Å off the site. At a charge of 0, it has 3 Se at 2.52 to 2.59 Å, where Cd had 4 Se at 2.63 Å (of which 1 Se is now 3.56 Å away), and lies 1.0 Å off the site. At a charge of −2, it has 2 Se at 2.43 to 2.91 Å and 1 Zn at 2.44 Å, where Cd had 4 Se at 2.63 Å (of which 2 Se are now 3.48 to 3.63 Å away), and lies 1.7 Å off the site, and one Se atom has moved 0.9 Å away from the defect's site.", "These energies put the crystal 17 meV per atom above its competing phases of other formulas, which is within the functional's error, so it is taken as level with them, which narrows the chemical potentials' range or fixes them.", "At a charge of −2 the defect can capture a hole from the valence-band top, which frees 1.46 eV. The atoms then move, by 6.7 amu^½ Å in mass-weighted distance, and give 0.48 eV to phonons, so the emission peaks at 0.98 eV. Of that relaxation, 0.09 eV is the correction for the cell's size, mostly for the ions' polarisation beyond it. The motion and its forces are only those within the cell. By the forces that set off that motion, the phonons' mean energy is 14 meV, and so the Huang–Rhys factor is 35. That makes the band 0.19 eV wide at half its height in the cold, and 0.38 eV at 300 K. The two states' parabolas cross 0.49 eV up, which is the classical barrier to capture without light. Any error in HSE06's gap passes into these energies. This capture is at the level (−1/−2), 1.46 eV above the valence-band top and 0.39 eV below the conduction-band bottom. That isn't among the levels above, since the state at a charge of −1 misses being stable by 0.06 eV where it comes nearest. In that state, with one unpaired electron and 73% of the atoms' spin on two Se, it has 3 Se at 2.45 to 2.96 Å and 1 Zn at 2.65 Å, where Cd had 4 Se at 2.63 Å (of which 1 Se is now 3.45 Å away), and lies 1.2 Å off the site. Stiff modes rule the phonons' mean energy, so the Huang–Rhys factor is a lower bound. In our tests in GaN, this method's emission peaks were 0.15 to 0.9 eV too low.", "That near the valence-band top, and at so high a charge, (+2/+1) may not lie in the gap at all, given the error of the correction for the cell's size.", "The level (+2/+1) lies inside r²SCAN's own valence band, and would leave the gap if it moved with that edge to HSE06's. Only the nearest neighbours are listed, so longer bonds may be left out.", "The remaining notes are on the crystal's structure and ground state.", "Another structure of this formula, one built by analogy in space group I-42d, lies 13 meV per atom below the crystal."]}, "run_times": {"this_property": ["Our DFT code, r²SCAN single point, 2 runs (8 atoms): 6 s (54 k-points) and 13 s (180 k-points) on 4 vCPUs (AMD EPYC).", "Our DFT code, r²SCAN single point with band energies, 3 runs (8 atoms): from 7 s (54 k-points, bands at 4 k-points) to 16 s (108 k-points, bands at 4 k-points) on 4 vCPUs (AMD EPYC), summing to 36 s.", "Our DFT code, HSE06 single point (8 atoms, 108 k-points): 83 s on 16 vCPUs (AMD EPYC).", "Our DFT code, r²SCAN DFPT Γ-point phonons, permittivity and Born charges with their ground state (8 atoms, 128 k-points, further k-points of its own for the field's response): 2.5 min on 16 vCPUs (AMD EPYC).", "pydefect, finite-size charge corrections, 29 runs: 2 s each on 4 vCPUs (AMD EPYC), summing to 58 s.", "Its runs, timed or not, include those on the perfect crystal, and any on an element, but not those behind its hull of competing phases."]}}